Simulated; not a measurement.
{"formula": "La2Co2Ga", "space_group": "Immm", "property": "orbital make-up of the electronic states", "method": {"name": "r²SCAN, with Löwdin's projections of the states", "program": "our DFT code", "known_error": "In our tests on 61 crystals, our DFT code and VASP agreed within 0.05 eV on a centre and 1 point on a share nine times in ten, but another choice of orbitals often changes a share by 10 to 60% of itself, and typically moves a centre by 0.1 eV, or by 0.3 for an early metal's d and 0.7 for a metal's p."}, "notes": ["Our DFT code projects the states on free atoms' orbitals, made orthogonal by Löwdin's method, and our own script averages over energy, so counts and shares are approximate.", "A shell's centre is the mean energy of the middle 80% of its filled states, over all its element's atoms, and its marks are the means around their 10% and 90% points. Its count includes its share of the bonds, so a formally empty shell has one too.", "Energies are from the Fermi level, and states are counted down to −12 eV, or −17 for La 5d, Ga 4s and Ga 4p. A shell may have gaps between its marks, so its centre is a mean and needn't be a level. Weight in a distant band can pull a mark far out, and the centre too.", "Densities of states are of both spins, and are converged to about 5%, except beside narrow peaks and in dips. Those at the Fermi level are averaged over about 0.1 eV, so beside a steep edge they take in its tail.", "The rest of the states lies in shells that aren't named, such as most elements' outer s, or in no orbital, as between the atoms. Most metals' empty p shells aren't projected on, so their neighbours' counts and shares take in part of that weight.", "The d shell of La is wide enough to take in part of the neighbours' states, so its weight in the filled states and at the Fermi level can be too high.", "The f shell of La is empty in the free atom, so its count is mixed in from other states, and its weight in the filled states and at the Fermi level depends much on the projection.", "The remaining notes are on the crystal's structure and ground state.", "r²SCAN puts the magnetic metals Cr, Fe and Co too low in energy beside many of their compounds, so one that has been made can seem unstable, most of all where that element is among its competing phases.", "r²SCAN can give a metal moments that are too large, or that the real one lacks, and can choose the wrong order."], "caution": "The crystal's structure or ground state is in some doubt; see the notes after the results.", "values": {"filled_shells": {"La 5d": {"electrons_per_atom": 2.3, "centre_eV": -1.95, "lower_mark_eV": -5.1, "upper_mark_eV": -0.5}, "La 4f": {"electrons_per_atom": 0.2, "centre_eV": -1.3, "lower_mark_eV": -3.0, "upper_mark_eV": -0.3}, "Co 3d": {"electrons_per_atom": 7.9, "centre_eV": -1.68, "lower_mark_eV": -2.8, "upper_mark_eV": -0.6}, "Ga 4s": {"electrons_per_atom": 1.2, "centre_eV": -6.86, "lower_mark_eV": -7.5, "upper_mark_eV": -3.7}, "Ga 4p": {"electrons_per_atom": 2.3, "centre_eV": -2.45, "lower_mark_eV": -4.2, "upper_mark_eV": -0.6}}, "states_at_the_fermi_level_per_eV_per_atom": 0.73, "mean_states_per_eV_per_atom_in_ranges_from_the_fermi_level": {"−1.5 to 0 eV": 1.42, "−0.3 to 0 eV": 0.66, "0 to 0.3 eV": 0.85, "0 to 1.5 eV": 0.97}, "shares_at_the_fermi_level_percent": {"Co 3d": 40, "La 5d": 32, "Ga 4p": 12, "La 4f": 5, "Ga 4s": 1, "the rest": 10}, "states_at_the_fermi_level_per_eV_per_atom_of_its_element": {"La 5d": 0.58, "La 4f": 0.084, "Co 3d": 0.73, "Ga 4s": 0.028, "Ga 4p": 0.43}}, "structure": {"cell": {"a": 4.21, "b": 5.775, "c": 8.6}, "sites": [["La", "4i", 0, 0, 0.3082], ["Co", "4g", 0, 0.2259, 0], ["Ga", "2b", 0, 0.5, 0.5]], "relaxed_in": "r²SCAN", "starting_structure": "a guess, made by putting other elements into another crystal's structure, and relaxing or resizing it with learned potentials"}, "ground_state": {"method": "r²SCAN", "program": "our DFT code", "energy_above_hull_meV_per_atom": 148, "magnetic_order": "antiferromagnetic"}, "notes_on_the_results": {"notes": ["Within 1.5 eV of the Fermi level the density of states, per eV and atom and averaged over about 0.1 eV, is highest (2.29) at −1.10 eV. It stays above half of that from −2.98 to −0.53 eV, which reaches beyond those 1.5 eV. Within 1.5 eV of the Fermi level it is lowest (0.66) at −0.25 eV.", "The remaining notes are on the crystal's structure and ground state.", "Another structure of this formula, one from Alexandria in space group C2/c, lies 30 meV per atom below the crystal.", "In its magnetic order, a distortion strains the crystal by up to 0.5% and shifts atoms by up to 0.01 Å, which is averaged out in the structure that is given."]}, "run_times": {"this_property": ["Our DFT code, r²SCAN single point with density of states (10 atoms, 294 k-points, 1,440-point k-mesh for the density of states, spin-polarised): 2.0 min on 16 vCPUs (AMD EPYC)."]}}